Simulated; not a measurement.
{"formula": "Sr3Al4", "space_group": "Cmcm", "property": "plasma frequency and Fermi velocity", "method": {"name": "r²SCAN", "program": "The DFT code and BoltzTraP2 26.3.1", "known_error": "In our tests on 28 metals, its plasma frequencies missed the measured ones by 13% in the median and were mostly too high, most of all in the magnets Fe and FeSn, at 1.7 and 2.6 times the measured."}, "notes": ["BoltzTraP2 interpolated the bands from 700 irreducible k-points. The sums over the Fermi surface are at 300 K, without spin–orbit coupling. The plasma frequency is Drude's, unscreened. All electrons are taken to have one mean free path λ, which isn't calculated. Correlations that make electrons heavier are left out."], "values": {"plasma_frequency_eV": 2.6, "rms_fermi_velocity_1e5_m_per_s": 3.65, "resistivity_times_mean_free_path_1e-16_ohm_m2": 29.2, "lowest_plasma_frequency_eV": 1.27, "highest_plasma_frequency_eV": 3.69, "resistivity_times_mean_free_path_along_best_axis_1e-16_ohm_m2": 15.7, "resistivity_times_mean_free_path_along_worst_axis_1e-16_ohm_m2": 102}, "structure": {"cell": {"a": 4.556, "b": 12.024, "c": 14.92}, "sites": [["Sr", "4c", 0, 0.0223, 0.25], ["Sr", "8f", 0, 0.2746, 0.6018], ["Al", "4a", 0, 0, 0], ["Al", "4c", 0, 0.3207, 0.25], ["Al", "8f", 0, 0.4355, 0.0883]], "relaxed_in": "r²SCAN", "starting_structure": "a calculated one from the Alexandria database"}, "ground_state": {"method": "r²SCAN", "program": "dft", "energy_above_hull_meV_per_atom": 87, "magnetic_order": "none"}, "notes_on_the_results": {"notes": ["The plasma frequency is 3.69 eV along a, 2.23 along c and 1.27 along b, with a root mean square of 2.60. On their own k-mesh, these sums have 0.57 states per eV and atom at the Fermi level.", "The resistivity times λ is 15.7 × 10⁻¹⁶ Ω m² along a, 34.3 along c and 102 along b, with a harmonic mean of 29.2.", "The remaining notes are on the crystal's structure and ground state.", "Another structure of this formula, one from Alexandria in space group Immm, lies 39 meV per atom below the crystal."]}, "run_times": {"this_property": ["r²SCAN single point with band energies, 7 runs (14 atoms, 180 k-points): from 11 s (bands at 50 k-points) to 24 s (bands at 320 k-points) on 16 vCPUs, summing to 2.2 min.", "BoltzTraP2, band interpolation and Boltzmann transport, 4 runs (14 atoms, 9 bands): from 3 s (50 irreducible k-points) to 4 s (700 irreducible k-points) on 4 vCPUs (Intel Xeon), summing to 13 s.", "Together these used 36 vCPU-minutes."]}}